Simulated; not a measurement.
{"formula": "Y6BiO12", "space_group": "R-3", "property": "electric field gradients and quadrupole couplings", "method": {"name": "r²SCAN", "program": "dft", "known_error": "In our tests on 74 crystals, none a known magnet or with a U, 83 quadrupole couplings lay typically 10% from the measured ones, but small ones can be far off, and in four salts with nearly degenerate d orbitals Fe's Mössbauer splittings were mostly 1.6 to 3 times too large."}, "notes": ["The gradients are for atoms at rest. Vzz is the tensor's principal value of largest size. A coupling is the size of eQVzz/h, for the isotope's tabulated quadrupole moment Q (Stone, IAEA, INDC(NDS)-0833, 2021, and for Bi arXiv:2503.19488). A site's number counts its element's sites in the structure's order. The gradients are calculated with harder PAW data than usual, which can change the gradients at elements other than Bi by about a tenth.", "Spin–orbit coupling is left out, which can move the gradients at and beside Bi. In our tests it moved some heavy elements' by next to nothing, and Bi's in Bi₂Se₃ by over half.", "The remaining notes are on the crystal's structure and ground state.", "The ground state's band edges weren't searched for again with spin–orbit coupling, so its gap with that may be too wide. The ground state's two gaps alone don't show whether spin–orbit coupling has inverted the bands.", "Where the moments lie on non-metals, the gap in r²SCAN can be far narrower than a hybrid functional's.", "r²SCAN can choose the wrong magnetic order, or give one to a crystal that really has none."], "caution": "The crystal's structure or ground state is in some doubt; see the notes after the results.", "values": {"sites": {"Y": {"Vzz_1e21_V_per_m2": -6.94, "asymmetry": 0.51}, "Bi": {"Vzz_1e21_V_per_m2": 20.4, "asymmetry": 0.33, "Vzz_axis": "at 66° to its shortest bond (to O)", "isotope": "209Bi", "quadrupole_coupling_size_MHz": 208, "highest_NQR_line_MHz": 34.4}, "O1": {"Vzz_1e21_V_per_m2": 10.8, "asymmetry": 0.19, "isotope": "17O", "quadrupole_coupling_size_MHz": 6.7, "highest_NQR_line_MHz": 2.0}, "O2": {"Vzz_1e21_V_per_m2": 8.79, "asymmetry": 0.16, "isotope": "17O", "quadrupole_coupling_size_MHz": 5.44, "highest_NQR_line_MHz": 1.62}}}, "structure": {"cell": {"a": 9.915, "c": 9.333}, "sites": [["Y", "18f", 0.0485, 0.258, 0.6488], ["Bi", "3a", 0, 0, 0], ["O", "18f", 0.0388, 0.2239, 0.3986], ["O", "18f", 0.0425, 0.2023, 0.889]], "relaxed_in": "r²SCAN", "starting_structure": "a calculated one from the Alexandria database"}, "ground_state": {"method": "r²SCAN", "program": "dft", "energy_above_hull_meV_per_atom": 15, "magnetic_order": "antiferromagnetic"}, "notes_on_the_results": {"notes": ["By Löwdin's projections, Bi's p orbital along the axis of Vzz holds 0.56 electrons, and the two across it 0.57 each on average. These counts move charge from anions to cations, so they compare only between sites with like neighbours, and to about 0.03 electron. So small an imbalance says little about the gradient.", "The gradients are those of the magnetic state, whose order, uneven filling of the orbitals or slight distortion can give a site a gradient or an asymmetry that the structure's symmetry forbids. Where it makes a site's atoms differ, the largest is given. Vzz runs from −6.94 to −6.09 at Y, from −2.3 to +10.8 at O1 and from +8.09 to +8.79 at O2. An NQR line leaves out the hyperfine field of that order, which would split it.", "The remaining notes are on the crystal's structure and ground state.", "In its magnetic order, a distortion strains the crystal by up to 2.1% and shifts atoms by up to 0.08 Å, which is averaged out in the structure that is given."]}, "run_times": {"this_property": ["r²SCAN single point with electric field gradients (38 atoms, 216 k-points, spin-polarised, 800 eV cutoff): 8.1 min on 32 vCPUs (Intel Xeon).", "r²SCAN single point (38 atoms, 216 k-points, spin-polarised): 1.9 min on 16 vCPUs (AMD EPYC).", "Together these used 4.9 vCPU-hours."]}}